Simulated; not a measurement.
{"material": "LaSi₂ on AlN(0001)", "family": "contacts to nitride semiconductors", "design": {"semiconductor": "AlN", "face": "(0001)", "contact": "LaSi2"}, "name": "LaSi₂ on AlN(0001)", "semiconductor": "AlN", "semiconductor_face": "(0001)", "contact": "LaSi2", "contact_structure": "ThSi₂ type", "contact_space_group": "I4_1/amd", "spin": "none, so any magnetic order is left out", "terminating_element": null, "segregated_element": null, "method": "Periodic cells of alternating semiconductor and contact, each with two interfaces and its own orientation of the contact, which takes the strain. The learned potential PET-MAD chose each cell's endings and arrangement. Our DFT code then relaxed all but the semiconductor's middle in r²SCAN (PAW, 480 eV). A barrier joins r²SCAN's Fermi level to the bulk's HSE06 band edges through the electrostatic potential in that middle, with spin–orbit coupling in the valence edge. It is the named face's, and the interface energy is the mean of that face's and the opposite one's. The interface energy is against the bulk semiconductor and the strained contact, whose strain energy is the learned potential's, at the chemical potentials given, which are in the middle of any range that is left free, and against the pure element for any added atoms. That with no reservoir has each cell at the potentials that favour it least, of those that the two crystals allow. A relaxation has settled once its forces are under 0.12 eV/Å and the next step promises under 0.03 eV, or once they are under 0.35 eV/Å and two steps have gained under 0.03 eV.", "check_against_measurements": {"summary": "This method failed its comparison with measurements on such contacts. Against published electron barriers of 13 contacts on GaN and AlN, it was 1.16 eV off (root mean square), though studies of n-type and p-type layers differ by more than that among themselves. Within one study, the difference between two contacts was 1.00 eV off, which is worse than the 0.42 eV of predicting none. AlGaN₂, BN, most compounds and interface energies are unchecked. That comparison came before the search was made to favour stoichiometric faces, and a rerun of most of its cases was still worse than predicting none. The calculated gaps of GaN and AlN are 3.15 and 5.61 eV, against a measured 3.43 (Liu et al., MRS Proceedings) and 6.02 (Physical Review B 82, 075208, 2010). So these values are this method's, and aren't known to be a real contact's.", "properties": {}}, "notes": ["with one cell, the barrier is that of the arrangement found, and another search could give a different one", "on this polar face the barrier is rough, as the potential's slope in the semiconductor's middle is followed in a straight line to the face", "every interface is clean and at 0 K; the search lets the outer 3 to 4 Å of each crystal mix, which for a reactive metal can take up most or all of the contact, as that may be only 11 Å thick", "the search is short and can miss the lowest arrangement, and the barriers have no image lowering or band bending", "the k-mesh is shifted to leave out the zone's centre, so states at a band's very edge aren't sampled; a negative barrier means that the Fermi level lies in the band, and its size is rough", "VASP supplied the band edges' small steps from the k-mesh to the true extrema, and the spin–orbit shift", "in choosing the cells, any more or less N than a stoichiometric face has was priced at whichever end of the semiconductor's range of chemical potentials favours it least", "the search could add or remove outer atoms, so the element that meets the contact needn't be the one that usually ends this face"], "electron_barrier_eV": 1.9, "hole_barrier_eV": 3.71, "hse06_band_gap_eV": 5.61, "interface_energy_J_per_m2": 1.59, "interface_energy_with_no_reservoir_J_per_m2": 1.76, "values_are": "means over the cells", "cells_without_a_result": 0, "barrier_standard_error_eV": 0.27, "barrier_standard_error_is": "from the 0.27 eV by which such a contact's cells usually scatter", "chemical_potentials_against_the_elements_eV": {"Al": -1.63, "N": -1.63, "La": -1.06, "Si": -0.53}, "cells": [{"contact_face": "(103)", "contact_strains_percent": [-2.8, -6.8], "area_angstrom2": 75.2, "formula": "Al81La16N81Si29", "electron_barrier_eV": 1.9, "hole_barrier_eV": 3.71, "interface_energy_J_per_m2": 1.59, "rough_electron_barrier_at_the_opposite_face_eV": 3.13, "k_mesh": [4, 4, 1], "largest_force_eV_per_angstrom": 0.059, "relaxation_settled": true, "thickest_mixed_layer_angstrom": 0.0, "contact_atoms": 45, "contact_atoms_over_3.6_angstrom_from_the_semiconductors": 31, "structure_from_the_learned_potential": {"lattice_angstrom": [[-1.553, 8.069, 0.0], [-9.318, 0.0, 0.0], [-0.519, -1.396, 35.779]], "species": ["La", "La", "Si", "Si", "Si", "Si", "Si", "La", "La", "La", "La", "Si", "Si", "N", "N", "N", "N", "N", "N", "N", "N", "N", "Al", "Al", "Al", "Al", "Al", "Al", "Al", "Al", "Al", "N", "N", "N", "N", "N", "N", "N", "N", "N", "Al", "Al", "Al", "Al", "Al", "Al", "Al", "Al", "Al", "N", "N", "N", "N", "N", "N", "N", "N", "N", "Al", "Al", "Al", "Al", "Al", "Al", "Al", "Al", "Al", "N", "N", "N", "N", "N", "N", "N", "N", "N", "Al", "Al", "Al", "Al", "Al", "Al", "Al", "Al", "Al", "N", "N", "N", "N", "N", "N", "N", "N", "N", "Al", "Al", "Al", "Al", "Al", "Al", "Al", "Al", "Al", "N", "N", "N", "N", "N", "N", "N", "N", "N", "Al", "Al", "Al", "Al", "Al", "Al", "Al", "Al", "Al", "N", "N", "N", "N", "N", "N", "N", "N", "N", "Al", "Al", "Al", "Al", "Al", "Al", "Al", "Al", "Al", "N", "N", "N", "N", "N", "N", "N", "N", "N", "Al", "Al", "Al", "Al", "Al", "Al", "Al", "Al", "Al", "N", "N", "N", "N", "N", "N", "N", "N", "N", "Al", "Al", "Al", "Al", "Al", "Al", "Al", "Al", "Al", "Si", "Si", "Si", "Si", "Si", "La", "La", "La", "La", "Si", "Si", "Si", "Si", "Si", "La", "La", "Si", "Si", "Si", "Si", "La", "La", "Si", "Si", "Si", "Si", "La", "La", "Si", "Si", "Si", "Si"], "cartesian_positions_angstrom": [[-5.137, 4.622, -15.438], [-4.338, 0.634, -15.368], [-3.362, 7.06, -14.754], [-2.61, 3.096, -14.712], [-9.756, 3.559, -13.898], [-10.58, 7.639, -13.883], [-5.059, 6.825, -13.192], [-7.441, 2.05, -12.648], [-8.158, 6.309, -12.496], [-2.438, 5.192, -12.343], [-1.807, 1.094, -12.166], [-5.655, 4.823, -12.132], [-4.477, 2.79, -12.038], [-7.812, 8.024, -10.444], [-6.173, 5.336, -10.436], [-9.33, 5.397, -10.389], [-7.75, 2.648, -10.317], [-0.077, 0.04, -10.304], [-1.574, 2.69, -10.227], [-3.064, 0.064, -10.212], [-4.66, 2.667, -10.204], [-3.069, 5.374, -10.088], [-6.194, 7.234, -9.798], [-7.796, 4.438, -9.747], [-9.39, 7.203, -9.723], [-6.23, 1.717, -9.682], [-9.315, 1.799, -9.648], [-4.612, 4.48, -9.602], [-3.113, 7.189, -9.597], [-1.494, 4.452, -9.583], [-3.097, 1.804, -9.534], [-6.223, 7.158, -7.86], [-7.756, 4.486, -7.845], [-9.327, 7.174, -7.812], [-6.208, 1.773, -7.795], [-9.31, 1.797, -7.757], [-4.679, 4.474, -7.742], [-1.524, 4.477, -7.716], [-3.108, 7.182, -7.715], [-3.117, 1.808, -7.685], [-7.768, 8.049, -7.202], [-7.757, 2.693, -7.192], [-6.227, 5.389, -7.188], [-9.297, 5.391, -7.177], [-4.679, 8.056, -7.171], [-3.099, 5.379, -7.166], [-9.313, 0.003, -7.164], [-1.537, 2.686, -7.132], [-4.682, 2.685, -7.135], [-7.765, 8.065, -5.298], [-7.759, 2.695, -5.291], [-9.305, 5.383, -5.282], [-4.672, 8.061, -5.275], [-4.67, 2.69, -5.257], [-6.219, 5.385, -5.291], [0.007, -0.001, -5.27], [-1.548, 2.685, -5.252], [-3.106, 5.373, -5.27], [-9.314, 7.172, -4.678], [-9.311, 1.792, -4.676], [-1.548, 4.484, -4.679], [-6.218, 7.172, -4.676], [-6.217, 1.788, -4.678], [-7.762, 4.483, -4.677], [-3.108, 7.171, -4.684], [-3.109, 1.788, -4.677], [-4.663, 4.487, -4.678], [-9.318, 7.173, -2.781], [-9.318, 1.793, -2.781], [-1.553, 4.483, -2.781], [-6.212, 7.173, -2.781], [-6.212, 1.793, -2.781], [-7.765, 4.483, -2.781], [-3.106, 7.173, -2.781], [-3.106, 1.793, -2.781], [-4.659, 4.483, -2.781], [-7.765, 8.069, -2.193], [-7.765, 2.69, -2.193], [-9.318, 5.38, -2.193], [-4.659, 8.069, -2.193], [-4.659, 2.69, -2.193], [-6.212, 5.38, -2.193], [0.0, 0.0, -2.193], [-1.553, 2.69, -2.193], [-3.106, 5.38, -2.193], [-7.765, 8.069, -0.294], [-7.765, 2.69, -0.294], [-9.318, 5.38, -0.294], [-4.659, 8.069, -0.294], [-4.659, 2.69, -0.294], [-6.212, 5.38, -0.294], [0.0, 0.0, -0.294], [-1.553, 2.69, -0.294], [-3.106, 5.38, -0.294], [-9.318, 7.173, 0.294], [-9.318, 1.793, 0.294], [-1.553, 4.483, 0.294], [-6.212, 7.173, 0.294], [-6.212, 1.793, 0.294], [-7.765, 4.483, 0.294], [-3.106, 7.173, 0.294], [-3.106, 1.793, 0.294], [-4.659, 4.483, 0.294], [-9.318, 7.173, 2.193], [-9.318, 1.793, 2.193], [-1.553, 4.483, 2.193], [-6.212, 7.173, 2.193], [-6.212, 1.793, 2.193], [-7.765, 4.483, 2.193], [-3.106, 7.173, 2.193], [-3.106, 1.793, 2.193], [-4.659, 4.483, 2.193], [-7.765, 8.069, 2.781], [-7.765, 2.69, 2.781], [-9.318, 5.38, 2.781], [-4.659, 8.069, 2.781], [-4.659, 2.69, 2.781], [-6.212, 5.38, 2.781], [0.0, 0.0, 2.781], [-1.553, 2.69, 2.781], [-3.106, 5.38, 2.781], [-7.764, 8.07, 4.692], [-7.764, 2.691, 4.696], [-9.317, 5.376, 4.706], [-4.661, 8.067, 4.693], [-4.662, 2.693, 4.701], [-6.216, 5.377, 4.689], [0.001, 0.007, 4.697], [-1.548, 2.692, 4.688], [-3.104, 5.377, 4.685], [-9.317, 7.176, 5.254], [-9.316, 1.804, 5.267], [-1.56, 4.479, 5.265], [-6.215, 7.165, 5.256], [-6.217, 1.791, 5.262], [-7.759, 4.479, 5.272], [-3.104, 7.167, 5.246], [-3.099, 1.797, 5.246], [-4.66, 4.494, 5.258], [-3.091, 1.801, 7.153], [-3.103, 7.163, 7.156], [-9.32, 7.182, 7.173], [-4.658, 4.509, 7.174], [-6.214, 7.156, 7.177], [-6.218, 1.782, 7.191], [-1.566, 4.476, 7.193], [-9.311, 1.815, 7.201], [-7.755, 4.474, 7.209], [-4.65, 2.706, 7.68], [-3.101, 0.003, 7.682], [-9.326, 5.383, 7.704], [-0.014, 0.009, 7.7], [-7.757, 8.051, 7.729], [-3.108, 5.388, 7.759], [-1.557, 2.688, 7.768], [-6.207, 5.375, 7.778], [-7.753, 2.686, 7.781], [-4.648, 2.723, 9.551], [-3.095, 0.016, 9.569], [-9.343, 5.409, 9.607], [-0.046, 0.016, 9.61], [-7.745, 8.014, 9.688], [-3.111, 5.395, 9.729], [-6.206, 5.363, 9.752], [-1.567, 2.679, 9.744], [-7.717, 2.679, 9.79], [-9.37, 7.2, 10.162], [-3.171, 1.776, 10.204], [-6.096, 1.744, 10.192], [-6.131, 7.173, 10.253], [-3.151, 7.205, 10.229], [-7.82, 4.522, 10.26], [-1.55, 4.494, 10.276], [-4.642, 4.442, 10.318], [-9.314, 1.787, 10.317], [-8.861, 0.341, 12.374], [-4.538, 1.443, 12.364], [-9.469, 4.511, 12.397], [-4.979, 7.362, 12.619], [-4.211, 3.793, 12.773], [-7.132, 2.852, 13.202], [-7.913, 6.995, 13.252], [-1.761, 2.03, 13.7], [-2.444, 6.081, 13.796], [-5.462, 5.393, 13.946], [-9.246, 4.511, 14.704], [-8.46, 0.554, 14.729], [-6.301, 1.002, 15.547], [-7.126, 5.017, 15.547], [-4.598, 3.486, 16.276], [-5.377, 7.495, 16.28], [-0.861, 0.1, 16.199], [-1.613, 4.132, 16.225], [-2.077, 1.932, 16.982], [-2.798, 5.982, 17.057], [-9.142, 6.679, 17.152], [-8.375, 2.634, 17.15], [-5.829, 1.091, 17.929], [-6.602, 5.127, 17.962], [-3.628, 1.594, 18.7], [-4.433, 5.622, 18.685], [-1.852, 4.064, 19.429], [-1.093, 0.04, 19.448], [-7.414, 0.727, 19.593], [-8.201, 4.771, 19.602], [-8.607, 2.575, 20.383], [-9.367, 6.61, 20.454]]}, "structure_relaxed_in_r2scan": {"lattice_angstrom": [[-1.553, 8.069, 0.0], [-9.318, 0.0, 0.0], [-0.374, -1.421, 35.919]], "species": ["La", "La", "Si", "Si", "Si", "Si", "Si", "La", "La", "La", "La", "Si", "Si", "N", "N", "N", "N", "N", "N", "N", "N", "N", "Al", "Al", "Al", "Al", "Al", "Al", "Al", "Al", "Al", "N", "N", "N", "N", "N", "N", "N", "N", "N", "Al", "Al", "Al", "Al", "Al", "Al", "Al", "Al", "Al", "N", "N", "N", "N", "N", "N", "N", "N", "N", "Al", "Al", "Al", "Al", "Al", "Al", "Al", "Al", "Al", "N", "N", "N", "N", "N", "N", "N", "N", "N", "Al", "Al", "Al", "Al", "Al", "Al", "Al", "Al", "Al", "N", "N", "N", "N", "N", "N", "N", "N", "N", "Al", "Al", "Al", "Al", "Al", "Al", "Al", "Al", "Al", "N", "N", "N", "N", "N", "N", "N", "N", "N", "Al", "Al", "Al", "Al", "Al", "Al", "Al", "Al", "Al", "N", "N", "N", "N", "N", "N", "N", "N", "N", "Al", "Al", "Al", "Al", "Al", "Al", "Al", "Al", "Al", "N", "N", "N", "N", "N", "N", "N", "N", "N", "Al", "Al", "Al", "Al", "Al", "Al", "Al", "Al", "Al", "N", "N", "N", "N", "N", "N", "N", "N", "N", "Al", "Al", "Al", "Al", "Al", "Al", "Al", "Al", "Al", "Si", "Si", "Si", "Si", "Si", "La", "La", "La", "La", "Si", "Si", "Si", "Si", "Si", "La", "La", "Si", "Si", "Si", "Si", "La", "La", "Si", "Si", "Si", "Si", "La", "La", "Si", "Si", "Si", "Si"], "cartesian_positions_angstrom": [[-5.226, 4.642, -15.476], [-4.408, 0.616, -15.435], [-3.432, 7.116, -14.78], [-2.687, 3.088, -14.739], [-9.835, 3.564, -13.916], [-10.624, 7.606, -13.938], [-5.086, 6.833, -13.182], [-7.462, 2.059, -12.645], [-8.183, 6.303, -12.521], [-2.496, 5.232, -12.36], [-1.829, 1.116, -12.19], [-5.716, 4.798, -12.122], [-4.484, 2.777, -12.004], [-7.813, 8.03, -10.401], [-6.17, 5.341, -10.407], [-9.329, 5.399, -10.364], [-7.751, 2.648, -10.294], [-0.067, 0.04, -10.289], [-1.567, 2.683, -10.183], [-3.063, 0.074, -10.174], [-4.662, 2.678, -10.164], [-3.066, 5.379, -10.074], [-6.19, 7.237, -9.8], [-7.796, 4.443, -9.752], [-9.388, 7.202, -9.722], [-6.229, 1.72, -9.675], [-9.317, 1.795, -9.642], [-4.612, 4.49, -9.602], [-3.108, 7.198, -9.601], [-1.491, 4.452, -9.59], [-3.093, 1.811, -9.526], [-6.222, 7.159, -7.838], [-7.755, 4.486, -7.826], [-9.327, 7.173, -7.792], [-6.208, 1.774, -7.77], [-9.305, 1.796, -7.734], [-4.675, 4.481, -7.726], [-1.522, 4.479, -7.704], [-3.103, 7.182, -7.701], [-3.116, 1.811, -7.663], [-7.767, 8.049, -7.203], [-7.754, 2.694, -7.191], [-6.225, 5.391, -7.188], [-9.296, 5.39, -7.181], [-4.677, 8.057, -7.18], [-3.095, 5.381, -7.173], [-9.31, 0.003, -7.163], [-1.536, 2.688, -7.138], [-4.681, 2.69, -7.138], [-7.763, 8.066, -5.287], [-7.758, 2.698, -5.279], [-9.305, 5.383, -5.274], [-4.671, 8.062, -5.268], [-4.669, 2.692, -5.248], [-6.218, 5.385, -5.281], [0.008, -0.0, -5.259], [-1.546, 2.687, -5.244], [-3.104, 5.375, -5.263], [-9.312, 7.172, -4.684], [-9.31, 1.793, -4.683], [-1.547, 4.485, -4.687], [-6.216, 7.173, -4.683], [-6.216, 1.789, -4.685], [-7.761, 4.484, -4.682], [-3.108, 7.172, -4.692], [-3.108, 1.79, -4.687], [-4.661, 4.489, -4.685], [-9.318, 7.173, -2.781], [-9.318, 1.793, -2.781], [-1.553, 4.483, -2.781], [-6.212, 7.173, -2.781], [-6.212, 1.793, -2.781], [-7.765, 4.483, -2.781], [-3.106, 7.173, -2.781], [-3.106, 1.793, -2.781], [-4.659, 4.483, -2.781], [-7.765, 8.069, -2.193], [-7.765, 2.69, -2.193], [-9.318, 5.38, -2.193], [-4.659, 8.069, -2.193], [-4.659, 2.69, -2.193], [-6.212, 5.38, -2.193], [0.0, 0.0, -2.193], [-1.553, 2.69, -2.193], [-3.106, 5.38, -2.193], [-7.765, 8.069, -0.294], [-7.765, 2.69, -0.294], [-9.318, 5.38, -0.294], [-4.659, 8.069, -0.294], [-4.659, 2.69, -0.294], [-6.212, 5.38, -0.294], [0.0, 0.0, -0.294], [-1.553, 2.69, -0.294], [-3.106, 5.38, -0.294], [-9.318, 7.173, 0.294], [-9.318, 1.793, 0.294], [-1.553, 4.483, 0.294], [-6.212, 7.173, 0.294], [-6.212, 1.793, 0.294], [-7.765, 4.483, 0.294], [-3.106, 7.173, 0.294], [-3.106, 1.793, 0.294], [-4.659, 4.483, 0.294], [-9.318, 7.173, 2.193], [-9.318, 1.793, 2.193], [-1.553, 4.483, 2.193], [-6.212, 7.173, 2.193], [-6.212, 1.793, 2.193], [-7.765, 4.483, 2.193], [-3.106, 7.173, 2.193], [-3.106, 1.793, 2.193], [-4.659, 4.483, 2.193], [-7.765, 8.069, 2.781], [-7.765, 2.69, 2.781], [-9.318, 5.38, 2.781], [-4.659, 8.069, 2.781], [-4.659, 2.69, 2.781], [-6.212, 5.38, 2.781], [0.0, 0.0, 2.781], [-1.553, 2.69, 2.781], [-3.106, 5.38, 2.781], [-7.763, 8.07, 4.682], [-7.764, 2.692, 4.686], [-9.319, 5.375, 4.696], [-4.662, 8.068, 4.684], [-4.663, 2.695, 4.694], [-6.218, 5.379, 4.683], [-0.002, 0.01, 4.686], [-1.551, 2.693, 4.68], [-3.105, 5.378, 4.676], [-9.318, 7.177, 5.255], [-9.318, 1.806, 5.275], [-1.563, 4.48, 5.275], [-6.215, 7.167, 5.269], [-6.219, 1.79, 5.269], [-7.76, 4.479, 5.281], [-3.106, 7.168, 5.255], [-3.1, 1.796, 5.255], [-4.661, 4.498, 5.267], [-3.096, 1.797, 7.15], [-3.105, 7.165, 7.148], [-9.322, 7.182, 7.15], [-4.662, 4.514, 7.169], [-6.214, 7.16, 7.178], [-6.222, 1.782, 7.179], [-1.573, 4.477, 7.188], [-9.316, 1.818, 7.189], [-7.76, 4.476, 7.2], [-4.656, 2.708, 7.689], [-3.098, 0.001, 7.716], [-9.332, 5.389, 7.718], [-0.013, 0.009, 7.716], [-7.766, 8.05, 7.754], [-3.112, 5.394, 7.792], [-1.562, 2.687, 7.79], [-6.212, 5.377, 7.802], [-7.756, 2.685, 7.801], [-4.658, 2.731, 9.539], [-3.088, 0.01, 9.594], [-9.353, 5.416, 9.594], [-0.037, 0.021, 9.59], [-7.758, 8.014, 9.678], [-3.114, 5.408, 9.74], [-6.225, 5.364, 9.755], [-1.58, 2.679, 9.738], [-7.726, 2.679, 9.769], [-9.384, 7.201, 10.223], [-3.19, 1.78, 10.218], [-6.103, 1.744, 10.221], [-6.143, 7.181, 10.286], [-3.122, 7.226, 10.302], [-7.847, 4.516, 10.269], [-1.551, 4.496, 10.289], [-4.653, 4.442, 10.327], [-9.319, 1.784, 10.342], [-8.947, 0.298, 12.384], [-4.62, 1.399, 12.362], [-9.507, 4.481, 12.386], [-5.0, 7.372, 12.68], [-4.234, 3.746, 12.771], [-7.171, 2.819, 13.284], [-7.944, 6.976, 13.331], [-1.799, 1.993, 13.776], [-2.474, 6.062, 13.866], [-5.465, 5.379, 13.988], [-9.273, 4.489, 14.729], [-8.477, 0.54, 14.749], [-6.296, 0.982, 15.569], [-7.133, 4.958, 15.578], [-4.568, 3.47, 16.335], [-5.345, 7.462, 16.356], [-0.836, 0.078, 16.297], [-1.607, 4.126, 16.281], [-2.06, 1.918, 17.07], [-2.773, 5.964, 17.141], [-9.105, 6.658, 17.214], [-8.366, 2.612, 17.222], [-5.781, 1.073, 17.959], [-6.548, 5.116, 17.999], [-3.599, 1.554, 18.784], [-4.381, 5.585, 18.768], [-1.792, 4.038, 19.502], [-1.015, 0.035, 19.517], [-7.316, 0.726, 19.68], [-8.126, 4.758, 19.636], [-8.535, 2.563, 20.493], [-9.232, 6.618, 20.599]]}}], "notes_on_the_results": {"notes": ["the search could add or remove atoms at the chemical potentials given, as if from a reservoir, and the interface energy includes what that gained; had the two crystals been their only source, with pure elements left over, the same cells would give 1.76 J/m², or less if those elements reacted in turn"]}, "run_times": ["structure search with the learned potential PET-MAD (207 atoms): 1,128 s on 16 vCPUs (AMD EPYC).", "r²SCAN relaxation in our DFT code (207 atoms): 242 s on 16 vCPUs (Intel Xeon).", "r²SCAN single point in our DFT code (207 atoms): 755 s on 16 vCPUs (Intel Xeon)."]}